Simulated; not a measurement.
{"formula": "NiF3", "space_group": "R-3", "property": "lattice thermal conductivity", "of": {"temperature_K": 300}, "method": {"name": "the phonons' Boltzmann equation with three-phonon, four-phonon and isotope scattering but none by spins, and wave-like tunnelling between branches, on forces from r²SCAN+U", "program": "The DFT code, phono3py 4.13 and FourPhonon 1.3, with our own scripts for the force constants", "known_error": "In our test of r²SCAN near 300 K on 44 crystals that are bonded in three dimensions, it lay typically 13% above single crystals' measured values and 50% above polycrystals', and one in ten was off by a factor of 2. None of those was a metal or a magnet, or held hydrogen."}, "notes": ["The conductivity is a mean over directions, for the perfect lattice as it is at 0 K, whether or not that survives to this temperature.", "The force constants were fitted to the forces in 164 randomly displaced supercells, with Born charges found by perturbation theory with PBEsol+U, on the crystal as relaxed in that, with a U of 6.2 eV on Ni.", "The forces are those of the ferromagnetic state that was calculated, at 0 K. Heat that the spins carry is left out, and so is their scattering of phonons. That scattering would lower the lattice's part, above all where the spins are disordered. In our test at 300 K, MnF₂, MnO and MnTe, and NiO and Fe₂O₃ with a U, came out at 0.7 to 1.4 times their measured conductivities, but Cr₂O₃ at 3.4 times.", "The strongest bonds set the cubic forces' share, which says little of a loosely held atom.", "The carriers' medians are weighted by the heat that each mode carries, and that of the free path needn't be the product of the other two. These medians follow whichever modes still carry the heat, so more scattering can raise them.", "Branches are counted from the lowest at each wavevector.", "The phonons' mesh has 1,089 wavevectors, and a listed mode's share of the heat is that of all its equivalent wavevectors together. The modes nearest Γ also stand for the longer waves that the mesh misses, so their shares, and those of the lowest frequencies, depend on the mesh.", "Tunnelling between branches is in the conductivity, and is left out of the shares of the heat and of the medians.", "The grains' walls are taken to scatter every phonon. The values by axis within one grain have the bulk crystal's tunnelling.", "An element's sites are numbered in the order in which the structure lists them.", "The heat capacity and the diffusivity too are the vibrations' alone.", "Wavevectors q are in the reciprocal axes of the conventional cell.", "The remaining notes are on the crystal's structure and ground state.", "In our tests on five chlorides and bromides, the gap in r²SCAN with a U was up to 1.5 eV too narrow. We have tested no fluoride, whose gap may be several eV too narrow.", "r²SCAN+U can choose the wrong magnetic order, or give one to a crystal that really has none."], "structure": {"cell": {"a": 4.781, "c": 12.999}, "sites": [["Ni", "3a", 0, 0, 0], ["Ni", "3b", 0, 0, 0.5], ["F", "18f", 0.0211, 0.3692, 0.2462]], "relaxed_in": "r²SCAN+U (U = 2.4 eV on Ni)", "starting_structure": "a calculated one from the Materials Project"}, "values": {"conductivity_W_per_m_K": 12, "conductivity_by_axis_W_per_m_K": {"a": 10, "b": 10, "c": 15}, "isotopically_pure_conductivity_W_per_m_K": 12, "conductivity_in_100_nm_grains_W_per_m_K": 8.0, "conductivity_by_axis_within_one_100_nm_grain_W_per_m_K": {"a": 7.1, "b": 7.1, "c": 9.7}, "frequency_below_which_heat_is_carried_in_100_nm_grains_cm-1": {"50%": 87, "90%": 163}, "percent_of_heat_by_the_lowest_three_branches_in_100_nm_grains": 87, "lattice_thermal_diffusivity_mm2_per_s": 3.9, "isochoric_heat_capacity_MJ_per_m3_K": 3.07, "heat_carriers": {"median_free_path_nm": 39, "median_speed_km_per_s": 3.6, "median_lifetime_ps": 11, "percent_of_heat_capacity_that_carries_half_the_heat": 1.7}, "frequency_below_which_heat_is_carried_cm-1": {"50%": 75, "90%": 133}, "percent_of_heat_by_frequency_cm-1": {"0 to 40": 19, "40 to 60": 18, "60 to 80": 17, "80 to 100": 19, "100 to 120": 14, "120 to 140": 5, "140 to 160": 2, "160 to 180": 1, "180 to 200": 1, "over 200": 5}, "percent_of_heat_by_branch": {"1": 42, "2": 33, "3": 17, "4": 1, "5": 1, "6": 1, "7 to 24": 5}, "modes_that_carry_the_most_heat": [{"branch": 1, "at": "q = (1/11, 0, 0)", "equivalent_wavevectors": 6, "frequency_cm-1": 22, "speed_km_per_s": 4.3, "lifetime_ps": 70, "percent_of_heat": 4.8}, {"branch": 2, "at": "q = (1/11, 0, 0)", "equivalent_wavevectors": 6, "frequency_cm-1": 26, "speed_km_per_s": 5.2, "lifetime_ps": 40, "percent_of_heat": 3.9}, {"branch": 3, "at": "q = (1/11, 0, 0)", "equivalent_wavevectors": 6, "frequency_cm-1": 37, "speed_km_per_s": 5.9, "lifetime_ps": 19, "percent_of_heat": 2.4}, {"branch": 2, "at": "q = (0, 1/11, 1/3)", "equivalent_wavevectors": 6, "frequency_cm-1": 34, "speed_km_per_s": 4.1, "lifetime_ps": 35, "percent_of_heat": 2.2}, {"branch": 1, "at": "q = (1/11, 0, 1/3)", "equivalent_wavevectors": 6, "frequency_cm-1": 29, "speed_km_per_s": 2.6, "lifetime_ps": 78, "percent_of_heat": 1.9}, {"branch": 1, "at": "q = (0, 1/11, 1/3)", "equivalent_wavevectors": 6, "frequency_cm-1": 30, "speed_km_per_s": 3.0, "lifetime_ps": 53, "percent_of_heat": 1.8}, {"branch": 3, "at": "q = (0, 0, 1/3)", "equivalent_wavevectors": 2, "frequency_cm-1": 47, "speed_km_per_s": 5.5, "lifetime_ps": 31, "percent_of_heat": 1.6}, {"branch": 3, "at": "q = (1/11, 0, 1/3)", "equivalent_wavevectors": 6, "frequency_cm-1": 61, "speed_km_per_s": 5.4, "lifetime_ps": 12, "percent_of_heat": 1.3}], "heat_capacity_weighted_anharmonic_linewidth_percent_of_frequency": 1.9, "cubic_forces_at_classical_thermal_displacements_percent_of_harmonic": 17, "four_phonon_percent_of_heat_carrying_phonons_scattering": 6, "tunnelling_percent_of_conductivity": 2}, "ground_state": {"method": "r²SCAN+U", "program": "dft", "energy_above_hull_meV_per_atom": 0, "magnetic_order": "ferromagnetic"}, "notes_on_the_results": {"notes": ["The conductivity would be 6% higher without four-phonon scattering, and unchanged in the relaxation-time approximation.", "Our own correction for the longest sound waves, which phono3py's mesh samples poorly, gives 10% of the conductivity.", "Tunnelling isn't calculated again for the mean values without four-phonon scattering, with one isotope of each element and in grains, but is held at 0.29 W/(m K).", "By the fitted force constants, the lowest optical mode at Γ is 166 cm⁻¹, with 100% of its kinetic energy on F; and the lowest mode of the waves that double the cell, at q = (0, 1/2, 1), is 99 cm⁻¹, with 58% of its kinetic energy on Ni (31% on Ni1 and 27% on Ni2) and 42% on F.", "A separate calculation of its harmonic spectrum, by frozen waves, found no imaginary mode at its own wavevectors."]}, "run_times": {"this_property": ["Drawing of randomly displaced supercells: 2 s on 4 vCPUs (AMD EPYC).", "r²SCAN+U single point, 174 runs (spin-polarised): from 12 s (24 atoms, 24 k-points) to 73 s (40 atoms, 50 k-points) on 16 vCPUs, summing to 59 min.", "PBEsol+U single point, 2 runs (8 atoms, spin-polarised): 9 s (100 k-points) and 16 s (448 k-points) on 4 vCPUs (AMD EPYC).", "PBEsol+U relaxation (8 atoms, 100 k-points, spin-polarised, 8 steps): 13 s on 4 vCPUs (AMD EPYC).", "PBEsol+U single point with band energies, 2 runs (8 atoms, 448 k-points, spin-polarised): 18 s (bands at 52 k-points) and 27 s (bands at 146 k-points) on 4 vCPUs (AMD EPYC).", "PBEsol+U DFPT permittivity and Born charges with their ground state (8 atoms, 320 k-points, 384-point k-mesh for the field's response in a reduced basis, 960-point k-mesh for the sum of the electric susceptibility, spin-polarised): 2.4 min on 16 vCPUs (AMD EPYC).", "phono3py and FourPhonon, phonon Boltzmann transport with three-phonon scattering and randomly sampled four-phonon processes, after a fit of force constants to given forces (8 atoms, 1,089 three-phonon q-points): 2.4 min on 16 vCPUs (Intel Xeon).", "Together these used 17 vCPU-hours."]}}